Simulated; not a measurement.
{"formula": "ThTc2Si2", "space_group": "I4/mmm", "property": "plasma frequency and Fermi velocity", "method": {"name": "r²SCAN", "program": "The DFT code and BoltzTraP2 26.3.1", "known_error": "In our tests on 28 metals, its plasma frequencies missed the measured ones by 13% in the median and were mostly too high, most of all in the magnets Fe and FeSn, at 1.7 and 2.6 times the measured."}, "notes": ["BoltzTraP2 interpolated the bands from 210 irreducible k-points. The sums over the Fermi surface are at 300 K, without spin–orbit coupling. The plasma frequency is Drude's, unscreened. All electrons are taken to have one mean free path λ, which isn't calculated. Correlations that make electrons heavier are left out."], "values": {"plasma_frequency_eV": 4.4, "rms_fermi_velocity_1e5_m_per_s": 3.83, "resistivity_times_mean_free_path_1e-16_ohm_m2": 10.7, "lowest_plasma_frequency_eV": 4.01, "highest_plasma_frequency_eV": 5.1, "resistivity_times_mean_free_path_along_best_axis_1e-16_ohm_m2": 7.9, "resistivity_times_mean_free_path_along_worst_axis_1e-16_ohm_m2": 12.9}, "structure": {"cell": {"a": 4.28, "c": 9.713}, "sites": [["Th", "2a", 0, 0, 0], ["Tc", "4d", 0, 0.5, 0.25], ["Si", "4e", 0, 0, 0.3662]], "relaxed_in": "r²SCAN", "starting_structure": "a calculated one from the Materials Project"}, "ground_state": {"method": "r²SCAN", "program": "dft", "energy_above_hull_meV_per_atom": 0, "magnetic_order": "none"}, "notes_on_the_results": {"notes": ["The plasma frequency is 4.01 eV in the ab plane and 5.10 along c, with a root mean square of 4.40. On their own k-mesh, these sums have 0.90 states per eV and atom at the Fermi level.", "The resistivity times λ is 12.9 × 10⁻¹⁶ Ω m² in the ab plane and 7.90 along c, with a harmonic mean of 10.7."]}, "run_times": {"this_property": ["r²SCAN single point with band energies, 3 runs (5 atoms, 512 k-points): from 10 s (bands at 89 k-points) to 13 s (bands at 210 k-points) on 4 vCPUs (AMD EPYC), summing to 34 s.", "BoltzTraP2, band interpolation and Boltzmann transport, 2 runs (5 atoms, 5 bands): 5 s (89 irreducible k-points) and 5 s (210 irreducible k-points) on 4 vCPUs (AMD EPYC).", "Together these used 2.9 vCPU-minutes."]}}